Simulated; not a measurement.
{"series": "The resistance that guests add to the (011) twin boundary of NiSi (MnP type)", "what_changes": "the guest", "about": "These values are gathered from the members' own records, and the series may have further members that aren't given here. A pair of members is compared in the methods that have both. The methods disagree on it if two put it in opposite orders, each by more than any stated margin, and it's otherwise too close to tell if one is within that margin. Signs are counted likewise. A percentage is null where the mean size is within the margin. Agreement between methods doesn't show that they're right.", "quantities": [{"quantity": "the added specific resistance at 1.51 guests per nm², in fΩ m²", "methods_and_checks": [{"for": ["Ag in place of Si", "Al in place of Ni", "Al in place of Si", "B as an interstitial", "B in place of Si", "C as an interstitial", "C in place of Si", "Cl in place of Ni", "Cl in place of Si", "Co in place of Ni", "Cu in place of Ni", "Cu in place of Si", "F as an interstitial", "H as an interstitial", "Mg in place of Ni", "Mg in place of Si", "Mo in place of Ni", "Mo in place of Si", "N as an interstitial", "Ni in place of Si", "O as an interstitial", "P in place of Ni", "P in place of Si", "Ru in place of Ni", "Ru in place of Si", "S in place of Ni", "S in place of Si", "Si in place of Ni", "Sn in place of Ni", "Sn in place of Si", "Ti in place of Ni", "Ti in place of Si", "W in place of Ni", "W in place of Si", "Zn in place of Ni", "Zn in place of Si"], "about": "Landauer transmission from plane-wave DFT, in r²SCAN, PBEsol and LAK (the meta-GGA of Lebeda, Aschebrock and Kümmel), across one flat, ordered boundary that r²SCAN relaxed from potentials' proposals. The resistance leaves out the perfect crystals' ballistic one. We found no usable measurement of what a known amount of an impurity adds to a boundary's resistance. On elemental metals' clean boundaries this method missed its lab check, as in earlier studies, since real polycrystals resisted up to several times as much. The guests are an ordered array, relaxed from the lowest site that a dilute search found."}, {"for": ["Co in place of Si", "Mn in place of Ni", "Mn in place of Si"], "about": "The resistance leaves out the perfect crystals' ballistic one. We found no usable measurement of what a known amount of an impurity adds to a boundary's resistance. On elemental metals' clean boundaries this method missed its lab check, as in earlier studies, since real polycrystals resisted up to several times as much. The guests are an ordered array, relaxed from the lowest site that a dilute search found."}], "members": [{"member": "Ag in place of Si", "note": "The clean boundary has 1.84 fΩ m² in r²SCAN. In r²SCAN the guest hardly binds to this boundary, if at all, so it wouldn't gather there. Its site lies 1.1 Å from the plane. In r²SCAN and PBEsol and LAK this cell or the clean one lacks the second, refined self-consistent run, so their difference is less sure.", "r²SCAN": 0.55, "PBEsol": 0.51, "LAK": 0.57}, {"member": "Al in place of Ni", "note": "The clean boundary has 1.84 fΩ m² in r²SCAN. In r²SCAN and PBEsol and LAK this cell or the clean one lacks the second, refined self-consistent run, so their difference is less sure.", "r²SCAN": -0.05, "PBEsol": -0.02, "LAK": -0.07}, {"member": "Al in place of Si", "note": "The clean boundary has 1.84 fΩ m² in r²SCAN. In r²SCAN the guest hardly binds to this boundary, if at all, so it wouldn't gather there. Its site lies 1.0 Å from the plane. In r²SCAN and PBEsol and LAK this cell or the clean one lacks the second, refined self-consistent run, so their difference is less sure.", "r²SCAN": 0.23, "PBEsol": 0.2, "LAK": 0.24}, {"member": "B as an interstitial", "note": "The clean boundary has 1.84 fΩ m² in r²SCAN. In r²SCAN and PBEsol and LAK this cell or the clean one lacks the second, refined self-consistent run, so their difference is less sure.", "r²SCAN": 0.05, "PBEsol": 0.06, "LAK": 0.04}, {"member": "B in place of Si", "note": "The clean boundary has 1.84 fΩ m² in r²SCAN. In r²SCAN and PBEsol and LAK this cell or the clean one lacks the second, refined self-consistent run, so their difference is less sure.", "r²SCAN": 0.0, "PBEsol": -0.01, "LAK": 0.0}, {"member": "C as an interstitial", "note": "The clean boundary has 1.84 fΩ m² in r²SCAN. In r²SCAN and PBEsol and LAK this cell or the clean one lacks the second, refined self-consistent run, so their difference is less sure.", "r²SCAN": -0.17, "PBEsol": -0.17, "LAK": -0.2}, {"member": "C in place of Si", "note": "The clean boundary has 1.84 fΩ m² in r²SCAN. In r²SCAN and PBEsol and LAK this cell or the clean one lacks the second, refined self-consistent run, so their difference is less sure.", "r²SCAN": 0.0, "PBEsol": -0.01, "LAK": 0.0}, {"member": "Cl in place of Ni", "note": "The clean boundary has 1.84 fΩ m² in r²SCAN. In r²SCAN and PBEsol and LAK this cell or the clean one lacks the second, refined self-consistent run, so their difference is less sure.", "r²SCAN": 0.36, "PBEsol": 0.35, "LAK": 0.36}, {"member": "Cl in place of Si", "note": "The clean boundary has 1.84 fΩ m² in r²SCAN. In r²SCAN and PBEsol and LAK this cell or the clean one lacks the second, refined self-consistent run, so their difference is less sure.", "r²SCAN": 0.2, "PBEsol": 0.15, "LAK": 0.23}, {"member": "Co in place of Ni", "note": "The clean boundary has 1.84 fΩ m² in r²SCAN. In r²SCAN the guest hardly binds to this boundary, if at all, so it wouldn't gather there. Its site lies 0.0 Å from the plane. In r²SCAN and PBEsol and LAK this cell or the clean one lacks the second, refined self-consistent run, so their difference is less sure.", "r²SCAN": 0.4, "PBEsol": 0.34, "LAK": 0.45}, {"member": "Co in place of Si", "r²SCAN": 0.63, "PBEsol": 0.5, "LDA": 0.52}, {"member": "Cu in place of Ni", "note": "The clean boundary has 1.84 fΩ m² in r²SCAN. In r²SCAN and PBEsol and LAK this cell or the clean one lacks the second, refined self-consistent run, so their difference is less sure.", "r²SCAN": -0.11, "PBEsol": -0.1, "LAK": -0.12}, {"member": "Cu in place of Si", "note": "The clean boundary has 1.84 fΩ m² in r²SCAN. In r²SCAN the guest hardly binds to this boundary, if at all, so it wouldn't gather there. Its site lies 1.9 Å from the plane. In r²SCAN and PBEsol and LAK this cell or the clean one lacks the second, refined self-consistent run, so their difference is less sure.", "r²SCAN": 0.2, "PBEsol": 0.18, "LAK": 0.21}, {"member": "F as an interstitial", "note": "The clean boundary has 1.84 fΩ m² in r²SCAN. In r²SCAN and PBEsol and LAK this cell or the clean one lacks the second, refined self-consistent run, so their difference is less sure.", "r²SCAN": 0.48, "PBEsol": 0.44, "LAK": 0.51}, {"member": "H as an interstitial", "note": "The clean boundary has 1.84 fΩ m² in r²SCAN. In r²SCAN and PBEsol and LAK this cell or the clean one lacks the second, refined self-consistent run, so their difference is less sure.", "r²SCAN": -0.01, "PBEsol": -0.02, "LAK": -0.01}, {"member": "Mg in place of Ni", "note": "The clean boundary has 1.84 fΩ m² in r²SCAN. In r²SCAN and PBEsol and LAK this cell or the clean one lacks the second, refined self-consistent run, so their difference is less sure.", "r²SCAN": -0.09, "PBEsol": -0.07, "LAK": -0.11}, {"member": "Mg in place of Si", "note": "The clean boundary has 1.84 fΩ m² in r²SCAN. In r²SCAN the guest hardly binds to this boundary, if at all, so it wouldn't gather there. Its site lies 1.1 Å from the plane. In r²SCAN and PBEsol and LAK this cell or the clean one lacks the second, refined self-consistent run, so their difference is less sure.", "r²SCAN": 0.4, "PBEsol": 0.36, "LAK": 0.41}, {"member": "Mn in place of Ni", "r²SCAN": 0.12, "PBEsol": 0.13, "LDA": 0.14}, {"member": "Mn in place of Si", "r²SCAN": 0.42, "PBEsol": 0.39, "LDA": 0.38}, {"member": "Mo in place of Ni", "note": "The clean boundary has 1.84 fΩ m² in r²SCAN. In r²SCAN and PBEsol and LAK this cell or the clean one lacks the second, refined self-consistent run, so their difference is less sure.", "r²SCAN": 0.14, "PBEsol": 0.13, "LAK": 0.13}, {"member": "Mo in place of Si", "note": "The clean boundary has 1.84 fΩ m² in r²SCAN. In r²SCAN the guest hardly binds to this boundary, if at all, so it wouldn't gather there. Its site lies 1.0 Å from the plane. From its start at the searched site the grains slid by 0.4 Å, and neighbours' distances changed by up to 0.2 Å. So the boundary has changed its form, and the added resistance includes that. In r²SCAN and PBEsol and LAK this cell or the clean one lacks the second, refined self-consistent run, so their difference is less sure.", "r²SCAN": 0.11, "PBEsol": 0.15, "LAK": 0.08}, {"member": "N as an interstitial", "note": "The clean boundary has 1.84 fΩ m² in r²SCAN. In r²SCAN and PBEsol and LAK this cell or the clean one lacks the second, refined self-consistent run, so their difference is less sure.", "r²SCAN": 0.48, "PBEsol": 0.45, "LAK": 0.51}, {"member": "Ni in place of Si", "note": "The clean boundary has 1.84 fΩ m² in r²SCAN. In r²SCAN the guest hardly binds to this boundary, if at all, so it wouldn't gather there. Its site lies 2.0 Å from the plane. In r²SCAN and PBEsol and LAK this cell or the clean one lacks the second, refined self-consistent run, so their difference is less sure.", "r²SCAN": 0.23, "PBEsol": 0.22, "LAK": 0.25}, {"member": "O as an interstitial", "note": "The clean boundary has 1.84 fΩ m² in r²SCAN. In r²SCAN and PBEsol and LAK this cell or the clean one lacks the second, refined self-consistent run, so their difference is less sure.", "r²SCAN": 0.59, "PBEsol": 0.55, "LAK": 0.61}, {"member": "P in place of Ni", "note": "The clean boundary has 1.84 fΩ m² in r²SCAN. In r²SCAN and PBEsol and LAK this cell or the clean one lacks the second, refined self-consistent run, so their difference is less sure.", "r²SCAN": 0.05, "PBEsol": 0.03, "LAK": 0.05}, {"member": "P in place of Si", "note": "The clean boundary has 1.84 fΩ m² in r²SCAN. In r²SCAN and PBEsol and LAK this cell or the clean one lacks the second, refined self-consistent run, so their difference is less sure.", "r²SCAN": -0.04, "PBEsol": -0.04, "LAK": -0.04}, {"member": "Ru in place of Ni", "note": "The clean boundary has 1.84 fΩ m² in r²SCAN. In r²SCAN and PBEsol and LAK this cell or the clean one lacks the second, refined self-consistent run, so their difference is less sure.", "r²SCAN": 0.18, "PBEsol": 0.17, "LAK": 0.2}, {"member": "Ru in place of Si", "note": "The clean boundary has 1.84 fΩ m² in r²SCAN. In r²SCAN and PBEsol and LAK this cell or the clean one lacks the second, refined self-consistent run, so their difference is less sure.", "r²SCAN": 0.66, "PBEsol": 0.62, "LAK": 0.7}, {"member": "S in place of Ni", "note": "The clean boundary has 1.84 fΩ m² in r²SCAN. In r²SCAN and PBEsol and LAK this cell or the clean one lacks the second, refined self-consistent run, so their difference is less sure.", "r²SCAN": 0.35, "PBEsol": 0.32, "LAK": 0.35}, {"member": "S in place of Si", "note": "The clean boundary has 1.84 fΩ m² in r²SCAN. In r²SCAN and PBEsol and LAK this cell or the clean one lacks the second, refined self-consistent run, so their difference is less sure.", "r²SCAN": -0.02, "PBEsol": -0.04, "LAK": -0.02}, {"member": "Si in place of Ni", "note": "The clean boundary has 1.84 fΩ m² in r²SCAN. In r²SCAN and PBEsol and LAK this cell or the clean one lacks the second, refined self-consistent run, so their difference is less sure.", "r²SCAN": -0.02, "PBEsol": 0.01, "LAK": -0.05}, {"member": "Sn in place of Ni", "note": "The clean boundary has 1.84 fΩ m² in r²SCAN. In r²SCAN and PBEsol and LAK this cell or the clean one lacks the second, refined self-consistent run, so their difference is less sure.", "r²SCAN": 0.02, "PBEsol": 0.03, "LAK": 0.0}, {"member": "Sn in place of Si", "note": "The clean boundary has 1.84 fΩ m² in r²SCAN. In r²SCAN and PBEsol and LAK this cell or the clean one lacks the second, refined self-consistent run, so their difference is less sure.", "r²SCAN": 0.09, "PBEsol": 0.08, "LAK": 0.08}, {"member": "Ti in place of Ni", "note": "The clean boundary has 1.84 fΩ m² in r²SCAN. In r²SCAN and PBEsol and LAK this cell or the clean one lacks the second, refined self-consistent run, so their difference is less sure.", "r²SCAN": 0.08, "PBEsol": 0.11, "LAK": 0.04}, {"member": "Ti in place of Si", "note": "The clean boundary has 1.84 fΩ m² in r²SCAN. In r²SCAN the guest hardly binds to this boundary, if at all, so it wouldn't gather there. Its site lies 1.1 Å from the plane. In r²SCAN and PBEsol and LAK this cell or the clean one lacks the second, refined self-consistent run, so their difference is less sure.", "r²SCAN": 0.06, "PBEsol": 0.06, "LAK": 0.05}, {"member": "W in place of Ni", "note": "The clean boundary has 1.84 fΩ m² in r²SCAN. In r²SCAN and PBEsol and LAK this cell or the clean one lacks the second, refined self-consistent run, so their difference is less sure.", "r²SCAN": 0.14, "PBEsol": 0.13, "LAK": 0.13}, {"member": "W in place of Si", "note": "The clean boundary has 1.84 fΩ m² in r²SCAN. From its start at the searched site the grains slid by 0.4 Å, and neighbours' distances changed by up to 0.4 Å. So the boundary has changed its form, and the added resistance includes that. In r²SCAN and PBEsol and LAK this cell or the clean one lacks the second, refined self-consistent run, so their difference is less sure.", "r²SCAN": 0.18, "PBEsol": 0.21, "LAK": 0.14}, {"member": "Zn in place of Ni", "note": "The clean boundary has 1.84 fΩ m² in r²SCAN. In r²SCAN and PBEsol and LAK this cell or the clean one lacks the second, refined self-consistent run, so their difference is less sure.", "r²SCAN": -0.1, "PBEsol": -0.07, "LAK": -0.12}, {"member": "Zn in place of Si", "note": "The clean boundary has 1.84 fΩ m² in r²SCAN. In r²SCAN the guest hardly binds to this boundary, if at all, so it wouldn't gather there. Its site lies 1.0 Å from the plane. In r²SCAN and PBEsol and LAK this cell or the clean one lacks the second, refined self-consistent run, so their difference is less sure.", "r²SCAN": 0.44, "PBEsol": 0.39, "LAK": 0.47}], "agreement": {"margin": 0.055, "PBEsol against r²SCAN": {"on_each_member's_sign": {"agree": 29, "disagree": 0, "too_close_to_tell": 10}, "on_each_pair's_order": {"agree": 612, "disagree": 0, "too_close_to_tell": 129}, "mean_difference": -0.0131, "mean_absolute_difference_as_percent_of_the_mean_size": 12.0, "mean_absolute_difference_in_changes_between_members_as_percent_of_their_mean_size": 13.4}, "LAK against r²SCAN": {"on_each_member's_sign": {"agree": 24, "disagree": 0, "too_close_to_tell": 12}, "on_each_pair's_order": {"agree": 531, "disagree": 0, "too_close_to_tell": 99}, "mean_difference": 0.000278, "mean_absolute_difference_as_percent_of_the_mean_size": 8.7, "mean_absolute_difference_in_changes_between_members_as_percent_of_their_mean_size": 10.3}, "LDA against r²SCAN": {"on_each_member's_sign": {"agree": 3, "disagree": 0}, "on_each_pair's_order": {"agree": 3, "disagree": 0}, "mean_difference": -0.0433, "mean_absolute_difference_as_percent_of_the_mean_size": 14.5, "mean_absolute_difference_in_changes_between_members_as_percent_of_their_mean_size": 25.5}}}, {"quantity": "the added specific resistance at 3.01 guests per nm², in fΩ m²", "methods_and_checks": [{"for": ["Ag in place of Si", "Al in place of Ni", "Al in place of Si", "B as an interstitial", "B in place of Si", "C as an interstitial", "C in place of Si", "Cl in place of Ni", "Cl in place of Si", "Co in place of Ni", "Cu in place of Ni", "Cu in place of Si", "F as an interstitial", "H as an interstitial", "Mg in place of Ni", "Mg in place of Si", "Mo in place of Ni", "Mo in place of Si", "Ni in place of Si", "P in place of Ni", "P in place of Si", "Ru in place of Ni", "Ru in place of Si", "S in place of Ni", "S in place of Si", "Si in place of Ni", "Sn in place of Ni", "Sn in place of Si", "Ti in place of Ni", "Ti in place of Si", "W in place of Ni", "W in place of Si", "Zn in place of Ni", "Zn in place of Si"], "about": "Landauer transmission from plane-wave DFT, in r²SCAN, PBEsol and LAK (the meta-GGA of Lebeda, Aschebrock and Kümmel), across one flat, ordered boundary that r²SCAN relaxed from potentials' proposals. The resistance leaves out the perfect crystals' ballistic one. We found no usable measurement of what a known amount of an impurity adds to a boundary's resistance. On elemental metals' clean boundaries this method missed its lab check, as in earlier studies, since real polycrystals resisted up to several times as much. The guests are an ordered array, relaxed from the lowest site that a dilute search found."}, {"for": ["Co in place of Si", "Mn in place of Ni", "Mn in place of Si"], "about": "The resistance leaves out the perfect crystals' ballistic one. We found no usable measurement of what a known amount of an impurity adds to a boundary's resistance. On elemental metals' clean boundaries this method missed its lab check, as in earlier studies, since real polycrystals resisted up to several times as much. The guests are an ordered array, relaxed from the lowest site that a dilute search found."}], "members": [{"member": "Ag in place of Si", "note": "The clean boundary has 1.84 fΩ m² in r²SCAN. In r²SCAN the guest hardly binds to this boundary, if at all, so it wouldn't gather there. Its site lies 1.1 Å from the plane. In r²SCAN and PBEsol and LAK this cell or the clean one lacks the second, refined self-consistent run, so their difference is less sure.", "r²SCAN": 0.74, "PBEsol": 0.7, "LAK": 0.77}, {"member": "Al in place of Ni", "note": "The clean boundary has 1.84 fΩ m² in r²SCAN. In r²SCAN and PBEsol and LAK this cell or the clean one lacks the second, refined self-consistent run, so their difference is less sure.", "r²SCAN": 0.07, "PBEsol": 0.09, "LAK": 0.04}, {"member": "Al in place of Si", "note": "The clean boundary has 1.84 fΩ m² in r²SCAN. In r²SCAN the guest hardly binds to this boundary, if at all, so it wouldn't gather there. Its site lies 1.0 Å from the plane. In r²SCAN and PBEsol and LAK this cell or the clean one lacks the second, refined self-consistent run, so their difference is less sure.", "r²SCAN": 0.5, "PBEsol": 0.47, "LAK": 0.5}, {"member": "B as an interstitial", "note": "The clean boundary has 1.84 fΩ m² in r²SCAN. In r²SCAN and PBEsol and LAK this cell or the clean one lacks the second, refined self-consistent run, so their difference is less sure.", "r²SCAN": 0.54, "PBEsol": 0.56, "LAK": 0.54}, {"member": "B in place of Si", "note": "The clean boundary has 1.84 fΩ m² in r²SCAN. In r²SCAN and PBEsol and LAK this cell or the clean one lacks the second, refined self-consistent run, so their difference is less sure.", "r²SCAN": 0.06, "PBEsol": 0.07, "LAK": 0.06}, {"member": "C as an interstitial", "note": "The clean boundary has 1.84 fΩ m² in r²SCAN. In r²SCAN and PBEsol and LAK this cell or the clean one lacks the second, refined self-consistent run, so their difference is less sure.", "r²SCAN": 0.02, "PBEsol": 0.02, "LAK": 0.01}, {"member": "C in place of Si", "note": "The clean boundary has 1.84 fΩ m² in r²SCAN. In r²SCAN and PBEsol and LAK this cell or the clean one lacks the second, refined self-consistent run, so their difference is less sure.", "r²SCAN": 0.06, "PBEsol": 0.08, "LAK": 0.06}, {"member": "Cl in place of Ni", "note": "The clean boundary has 1.84 fΩ m² in r²SCAN. In r²SCAN and PBEsol and LAK this cell or the clean one lacks the second, refined self-consistent run, so their difference is less sure.", "r²SCAN": 0.72, "PBEsol": 0.69, "LAK": 0.76}, {"member": "Cl in place of Si", "note": "The clean boundary has 1.84 fΩ m² in r²SCAN. In r²SCAN and PBEsol and LAK this cell or the clean one lacks the second, refined self-consistent run, so their difference is less sure.", "r²SCAN": 0.29, "PBEsol": 0.25, "LAK": 0.31}, {"member": "Co in place of Ni", "note": "The clean boundary has 1.84 fΩ m² in r²SCAN. In r²SCAN the guest hardly binds to this boundary, if at all, so it wouldn't gather there. Its site lies 0.0 Å from the plane. In r²SCAN and PBEsol and LAK this cell or the clean one lacks the second, refined self-consistent run, so their difference is less sure.", "r²SCAN": 1.15, "PBEsol": 1.01, "LAK": 1.25}, {"member": "Co in place of Si", "r²SCAN": 0.97, "PBEsol": 0.85, "LDA": 0.78}, {"member": "Cu in place of Ni", "note": "The clean boundary has 1.84 fΩ m² in r²SCAN. In r²SCAN and PBEsol and LAK this cell or the clean one lacks the second, refined self-consistent run, so their difference is less sure.", "r²SCAN": -0.1, "PBEsol": -0.08, "LAK": -0.12}, {"member": "Cu in place of Si", "note": "The clean boundary has 1.84 fΩ m² in r²SCAN. In r²SCAN the guest hardly binds to this boundary, if at all, so it wouldn't gather there. Its site lies 1.9 Å from the plane. In r²SCAN and PBEsol and LAK this cell or the clean one lacks the second, refined self-consistent run, so their difference is less sure.", "r²SCAN": 0.58, "PBEsol": 0.54, "LAK": 0.62}, {"member": "F as an interstitial", "note": "The clean boundary has 1.84 fΩ m² in r²SCAN. In r²SCAN and PBEsol and LAK this cell or the clean one lacks the second, refined self-consistent run, so their difference is less sure.", "r²SCAN": 1.14, "PBEsol": 1.02, "LAK": 1.24}, {"member": "H as an interstitial", "note": "The clean boundary has 1.84 fΩ m² in r²SCAN. In r²SCAN and PBEsol and LAK this cell or the clean one lacks the second, refined self-consistent run, so their difference is less sure.", "r²SCAN": 0.1, "PBEsol": 0.08, "LAK": 0.1}, {"member": "Mg in place of Ni", "note": "The clean boundary has 1.84 fΩ m² in r²SCAN. From its start at the searched site the grains slid by 0.2 Å, and neighbours' distances changed by up to 0.7 Å. So the boundary has changed its form, and the added resistance includes that. In r²SCAN and PBEsol and LAK this cell or the clean one lacks the second, refined self-consistent run, so their difference is less sure.", "r²SCAN": 0.21, "PBEsol": 0.17, "LAK": 0.23}, {"member": "Mg in place of Si", "note": "The clean boundary has 1.84 fΩ m² in r²SCAN. In r²SCAN the guest hardly binds to this boundary, if at all, so it wouldn't gather there. Its site lies 1.1 Å from the plane. In r²SCAN and PBEsol and LAK this cell or the clean one lacks the second, refined self-consistent run, so their difference is less sure.", "r²SCAN": 0.56, "PBEsol": 0.55, "LAK": 0.54}, {"member": "Mn in place of Ni", "r²SCAN": 0.33, "PBEsol": 0.53, "LDA": 0.65}, {"member": "Mn in place of Si", "r²SCAN": 0.45, "PBEsol": 0.47, "LDA": 0.47}, {"member": "Mo in place of Ni", "note": "The clean boundary has 1.84 fΩ m² in r²SCAN. In r²SCAN and PBEsol and LAK this cell or the clean one lacks the second, refined self-consistent run, so their difference is less sure.", "r²SCAN": 0.52, "PBEsol": 0.55, "LAK": 0.49}, {"member": "Mo in place of Si", "note": "The clean boundary has 1.84 fΩ m² in r²SCAN. In r²SCAN the guest hardly binds to this boundary, if at all, so it wouldn't gather there. Its site lies 1.0 Å from the plane. From its start at the searched site the grains slid by 1.4 Å, and neighbours' distances changed by up to 1.2 Å. So the boundary has changed its form, and the added resistance includes that. In r²SCAN and PBEsol and LAK this cell or the clean one lacks the second, refined self-consistent run, so their difference is less sure.", "r²SCAN": 0.62, "PBEsol": 0.6, "LAK": 0.64}, {"member": "Ni in place of Si", "note": "The clean boundary has 1.84 fΩ m² in r²SCAN. In r²SCAN the guest hardly binds to this boundary, if at all, so it wouldn't gather there. Its site lies 2.0 Å from the plane. From its start at the searched site the grains slid by 0.4 Å, and neighbours' distances changed by up to 0.4 Å. So the boundary has changed its form, and the added resistance includes that. In r²SCAN and PBEsol and LAK this cell or the clean one lacks the second, refined self-consistent run, so their difference is less sure.", "r²SCAN": 0.82, "PBEsol": 0.77, "LAK": 0.87}, {"member": "P in place of Ni", "note": "The clean boundary has 1.84 fΩ m² in r²SCAN. From its start at the searched site the grains slid by 0.1 Å, and neighbours' distances changed by up to 0.9 Å. So the boundary has changed its form, and the added resistance includes that. In r²SCAN and PBEsol and LAK this cell or the clean one lacks the second, refined self-consistent run, so their difference is less sure.", "r²SCAN": 0.31, "PBEsol": 0.25, "LAK": 0.37}, {"member": "P in place of Si", "note": "The clean boundary has 1.84 fΩ m² in r²SCAN. In r²SCAN and PBEsol and LAK this cell or the clean one lacks the second, refined self-consistent run, so their difference is less sure.", "r²SCAN": 0.02, "PBEsol": 0.02, "LAK": 0.01}, {"member": "Ru in place of Ni", "note": "The clean boundary has 1.84 fΩ m² in r²SCAN. In r²SCAN and PBEsol and LAK this cell or the clean one lacks the second, refined self-consistent run, so their difference is less sure.", "r²SCAN": 0.43, "PBEsol": 0.43, "LAK": 0.44}, {"member": "Ru in place of Si", "note": "The clean boundary has 1.84 fΩ m² in r²SCAN. From its start at the searched site the grains slid by 1.6 Å, and neighbours' distances changed by up to 1.2 Å. So the boundary has changed its form, and the added resistance includes that. In r²SCAN and PBEsol and LAK this cell or the clean one lacks the second, refined self-consistent run, so their difference is less sure.", "r²SCAN": 0.8, "PBEsol": 0.77, "LAK": 0.86}, {"member": "S in place of Ni", "note": "The clean boundary has 1.84 fΩ m² in r²SCAN. From its start at the searched site the grains slid by 0.1 Å, and neighbours' distances changed by up to 1.0 Å. So the boundary has changed its form, and the added resistance includes that. In r²SCAN and PBEsol and LAK this cell or the clean one lacks the second, refined self-consistent run, so their difference is less sure.", "r²SCAN": 0.75, "PBEsol": 0.71, "LAK": 0.77}, {"member": "S in place of Si", "note": "The clean boundary has 1.84 fΩ m² in r²SCAN. In r²SCAN and PBEsol and LAK this cell or the clean one lacks the second, refined self-consistent run, so their difference is less sure.", "r²SCAN": 0.24, "PBEsol": 0.18, "LAK": 0.27}, {"member": "Si in place of Ni", "note": "The clean boundary has 1.84 fΩ m² in r²SCAN. In r²SCAN and PBEsol and LAK this cell or the clean one lacks the second, refined self-consistent run, so their difference is less sure.", "r²SCAN": 0.25, "PBEsol": 0.23, "LAK": 0.25}, {"member": "Sn in place of Ni", "note": "The clean boundary has 1.84 fΩ m² in r²SCAN. From its start at the searched site the grains slid by 0.1 Å, and neighbours' distances changed by up to 0.8 Å. So the boundary has changed its form, and the added resistance includes that. In r²SCAN and PBEsol and LAK this cell or the clean one lacks the second, refined self-consistent run, so their difference is less sure.", "r²SCAN": 0.41, "PBEsol": 0.39, "LAK": 0.41}, {"member": "Sn in place of Si", "note": "The clean boundary has 1.84 fΩ m² in r²SCAN. In r²SCAN and PBEsol and LAK this cell or the clean one lacks the second, refined self-consistent run, so their difference is less sure.", "r²SCAN": 0.22, "PBEsol": 0.21, "LAK": 0.23}, {"member": "Ti in place of Ni", "note": "The clean boundary has 1.84 fΩ m² in r²SCAN. The methods differ by more than twofold on what the guest adds, so its size is unsettled. In r²SCAN and PBEsol and LAK this cell or the clean one lacks the second, refined self-consistent run, so their difference is less sure.", "r²SCAN": -0.17, "PBEsol": -0.09, "LAK": -0.22}, {"member": "Ti in place of Si", "note": "The clean boundary has 1.84 fΩ m² in r²SCAN. In r²SCAN the guest hardly binds to this boundary, if at all, so it wouldn't gather there. Its site lies 1.1 Å from the plane. From its start at the searched site the grains slid by 0.9 Å, and neighbours' distances changed by up to 0.5 Å. So the boundary has changed its form, and the added resistance includes that. In r²SCAN and PBEsol and LAK this cell or the clean one lacks the second, refined self-consistent run, so their difference is less sure.", "r²SCAN": 0.75, "PBEsol": 0.7, "LAK": 0.77}, {"member": "W in place of Ni", "note": "The clean boundary has 1.84 fΩ m² in r²SCAN. In r²SCAN and PBEsol and LAK this cell or the clean one lacks the second, refined self-consistent run, so their difference is less sure.", "r²SCAN": 0.43, "PBEsol": 0.46, "LAK": 0.39}, {"member": "W in place of Si", "note": "The clean boundary has 1.84 fΩ m² in r²SCAN. From its start at the searched site the grains slid by 1.3 Å, and neighbours' distances changed by up to 1.2 Å. So the boundary has changed its form, and the added resistance includes that. In r²SCAN and PBEsol and LAK this cell or the clean one lacks the second, refined self-consistent run, so their difference is less sure.", "r²SCAN": 1.15, "PBEsol": 1.01, "LAK": 1.3}, {"member": "Zn in place of Ni", "note": "The clean boundary has 1.84 fΩ m² in r²SCAN. In r²SCAN and PBEsol and LAK this cell or the clean one lacks the second, refined self-consistent run, so their difference is less sure.", "r²SCAN": 0.04, "PBEsol": 0.07, "LAK": 0.02}, {"member": "Zn in place of Si", "note": "The clean boundary has 1.84 fΩ m² in r²SCAN. In r²SCAN the guest hardly binds to this boundary, if at all, so it wouldn't gather there. Its site lies 1.0 Å from the plane. In r²SCAN and PBEsol and LAK this cell or the clean one lacks the second, refined self-consistent run, so their difference is less sure.", "r²SCAN": 0.99, "PBEsol": 0.92, "LAK": 1.04}], "agreement": {"margin": 0.055, "PBEsol against r²SCAN": {"on_each_member's_sign": {"agree": 34, "disagree": 0, "too_close_to_tell": 3}, "on_each_pair's_order": {"agree": 589, "disagree": 5, "too_close_to_tell": 72}, "mean_difference": -0.0195, "mean_absolute_difference_as_percent_of_the_mean_size": 9.6, "mean_absolute_difference_in_changes_between_members_as_percent_of_their_mean_size": 15.2}, "LAK against r²SCAN": {"on_each_member's_sign": {"agree": 30, "disagree": 0, "too_close_to_tell": 4}, "on_each_pair's_order": {"agree": 507, "disagree": 0, "too_close_to_tell": 54}, "mean_difference": 0.0176, "mean_absolute_difference_as_percent_of_the_mean_size": 6.7, "mean_absolute_difference_in_changes_between_members_as_percent_of_their_mean_size": 10.7}, "LDA against r²SCAN": {"on_each_member's_sign": {"agree": 3, "disagree": 0}, "on_each_pair's_order": {"agree": 2, "disagree": 1}, "mean_difference": 0.05, "mean_absolute_difference_as_percent_of_the_mean_size": 30.3, "mean_absolute_difference_in_changes_between_members_as_percent_of_their_mean_size": 79.7}}}]}